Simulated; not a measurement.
{"formula": "Ba3MgRu2O9", "space_group": "P-3m1", "property": "altermagnetism and spin splitting", "method": {"name": "r²SCAN", "program": "dft", "known_error": "Its classing of a given order agreed with a second analysis for all 137 antiferromagnets in our tests, so it is as sure as the calculated order and structure."}, "notes": ["The remaining notes are on the crystal's structure and ground state.", "r²SCAN can choose the wrong magnetic order, or give one to a crystal that really has none."], "caution": "The crystal's structure or ground state is in some doubt; see the notes after the results.", "structure": {"cell": {"a": 5.695, "c": 6.976}, "sites": [["Ba", "1a", 0, 0, 0], ["Ba", "2d", "1/3", "2/3", 0.334], ["Mg", "1b", 0, 0, 0.5], ["Ru", "2d", "1/3", "2/3", 0.8295], ["O", "3e", 0.5, 0, 0], ["O", "6i", 0.1735, 0.8265, 0.6754]], "relaxed_in": "r²SCAN", "starting_structure": "a calculated one from the Alexandria database"}, "values": {"is_altermagnet": false, "largest_spin_moment_within_a_sphere_μB": 1.39}, "ground_state": {"method": "r²SCAN", "program": "dft", "energy_above_hull_meV_per_atom": 12, "magnetic_order": "antiferromagnetic"}, "notes_on_the_results": {"notes": ["In the calculated order, spins are opposed in all of the Ru–Ru pairs at 4.06 Å and in all at 5.65 Å. The real crystal's pattern can be another.", "It isn't an altermagnet, since an inversion takes one spin's atoms to the other's, which makes the two spins' bands the same at every k-point. None of the orders that were searched is one.", "The remaining notes are on the crystal's structure and ground state.", "The crystal lies 12 meV per atom above another structure of this formula, one from the Materials Project in space group P6_3/mmc.", "Without a U, the gap in r²SCAN of a compound with moments on an open d shell can be several times too narrow.", "The ground state leaves out spin–orbit coupling, which is strong on Ru, and can change or remove the moments, and with them the order and any gap."]}}